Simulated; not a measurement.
{"formula": "Ba5Sb", "space_group": "C2/m", "property": "electric field gradients and quadrupole couplings", "method": {"name": "r²SCAN", "program": "dft", "known_error": "In our tests on 74 crystals, none a known magnet or with a U, 83 quadrupole couplings lay typically 10% from the measured ones, but small ones can be far off, and in four salts with nearly degenerate d orbitals Fe's Mössbauer splittings were mostly 1.6 to 3 times too large."}, "notes": ["The gradients are for atoms at rest. Vzz is the tensor's principal value of largest size. A coupling is the size of eQVzz/h, for the isotope's tabulated quadrupole moment Q (Stone, IAEA, INDC(NDS)-0833, 2021). A site's number counts its element's sites in the structure's order.", "Spin–orbit coupling is left out, which can move the gradients at and beside Sb. In our tests it moved some heavy elements' by next to nothing, and Bi's in Bi₂Se₃ by over half.", "The gradients are those of the magnetic state, whose order, uneven filling of the orbitals or slight distortion can give a site a gradient or an asymmetry that the structure's symmetry forbids. Where it makes a site's atoms differ, the largest is given. An NQR line leaves out the hyperfine field of that order, which would split it."], "caution": "Some of these results are doubtful; see the notes after them.", "structure": {"cell": {"a": 15.456, "b": 4.514, "c": 11.147, "beta": 116.93}, "sites": [["Ba", "2a", 0, 0, 0], ["Ba", "4i", 0.3369, 0, 0.2329], ["Ba", "4i", 0.3793, 0, 0.6151], ["Sb", "2c", 0, 0, 0.5]], "relaxed_in": "r²SCAN", "starting_structure": "a calculated one from the Alexandria database"}, "values": {"sites": {"Ba1": {"Vzz_1e21_V_per_m2": null}, "Ba2": {"Vzz_1e21_V_per_m2": null}, "Ba3": {"Vzz_1e21_V_per_m2": 12.7, "asymmetry": 0.28, "isotope": "137Ba", "quadrupole_coupling_size_MHz": 72.7, "highest_NQR_line_MHz": 36.8}, "Sb": {"Vzz_1e21_V_per_m2": -11.0, "asymmetry": 0.56, "Vzz_axis": "along b", "isotope": "121Sb", "quadrupole_coupling_size_MHz": 144, "highest_NQR_line_MHz": 41.0}}}, "ground_state": {"method": "r²SCAN", "program": "dft", "energy_above_hull_meV_per_atom": 82, "magnetic_order": "ferromagnetic"}, "notes_on_the_results": {"notes": ["In 10²¹ V/m², Vzz comes out as +3.54 (asymmetry 0.94) at Ba1 and −2.95 (asymmetry 0.64) at Ba2. That isn't given as a value, since it changes much with the k-points.", "At Sb, a coarser mesh of k-points changes the gradient by 7%.", "By Löwdin's projections, Sb's p orbital along the axis of Vzz holds 1.33 electrons, and the two across it 1.30 each on average. These counts move charge from anions to cations, so they compare only between sites with like neighbours, and to about 0.03 electron. In our tests an imbalance of under 0.2 electron followed the gradient poorly.", "At Ba3, a coarser mesh of k-points may change the gradient by up to a quarter, or by 0.04 × 10²¹ V/m² where it is small.", "Where the asymmetry is near 1, Vzz's sign and axis say little.", "The remaining notes are on the crystal's structure and ground state.", "DFT often gives a metal weak moments that the real one lacks, so this one's may not be real."]}, "run_times": {"this_property": ["r²SCAN single point with electric field gradients, 2 runs (6 atoms, spin-polarised): 10 min (675 k-points) and 16 min (1,152 k-points) on 16 vCPUs (AMD EPYC).", "r²SCAN single point (6 atoms, 288 k-points, spin-polarised): 4.4 min on 16 vCPUs (AMD EPYC).", "Together these used 8.2 vCPU-hours."]}}